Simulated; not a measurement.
{"formula": "Cu2AgZn3", "space_group": "P4/mmm", "property": "plasma frequency and Fermi velocity", "method": {"name": "r²SCAN", "program": "The DFT code and BoltzTraP2 26.3.1", "known_error": "In our tests on 28 metals, its plasma frequencies missed the measured ones by 13% in the median and were mostly too high, most of all in the magnets Fe and FeSn, at 1.7 and 2.6 times the measured."}, "notes": ["BoltzTraP2 interpolated the bands from 1496 irreducible k-points. The sums over the Fermi surface are at 300 K, without spin–orbit coupling. The plasma frequency is Drude's, unscreened. All electrons are taken to have one mean free path λ, which isn't calculated. Correlations that make electrons heavier are left out."], "structure": {"cell": {"a": 2.941, "c": 9.336}, "sites": [["Cu", "2g", 0, 0, 0.3464], ["Ag", "1a", 0, 0, 0], ["Zn", "1d", 0.5, 0.5, 0.5], ["Zn", "2h", 0.5, 0.5, 0.1923]], "relaxed_in": "r²SCAN", "starting_structure": "a calculated one from the Alexandria database"}, "values": {"plasma_frequency_eV": 9.03, "rms_fermi_velocity_1e5_m_per_s": 13.4, "resistivity_times_mean_free_path_1e-16_ohm_m2": 8.27, "lowest_plasma_frequency_eV": 8.69, "highest_plasma_frequency_eV": 9.2, "resistivity_times_mean_free_path_along_best_axis_1e-16_ohm_m2": 7.79, "resistivity_times_mean_free_path_along_worst_axis_1e-16_ohm_m2": 9.42}, "ground_state": {"method": "r²SCAN", "program": "dft", "energy_above_hull_meV_per_atom": 22, "magnetic_order": "none"}, "notes_on_the_results": {"notes": ["The plasma frequency is 9.20 eV in the ab plane and 8.69 along c, with a root mean square of 9.03. On their own k-mesh, these sums have 0.23 states per eV and atom at the Fermi level.", "The resistivity times λ is 7.79 × 10⁻¹⁶ Ω m² in the ab plane and 9.42 along c, with a harmonic mean of 8.27."]}, "run_times": {"this_property": ["r²SCAN single point with band energies, 5 runs (6 atoms, 588 k-points): from 13 s (bands at 98 k-points) to 28 s (bands at 320 k-points) on 4 vCPUs (AMD EPYC), summing to 1.7 min.", "r²SCAN single point with band energies, 2 runs (6 atoms, 588 k-points): 8 s (bands at 576 k-points) and 15 s (bands at 1,496 k-points) on 16 vCPUs (AMD EPYC).", "BoltzTraP2, band interpolation and Boltzmann transport, 4 runs (6 atoms, 4 bands): from 8 s (98 irreducible k-points) to 20 s (1,496 irreducible k-points) on 4 vCPUs (AMD EPYC), summing to 46 s.", "Together these used 16 vCPU-minutes."]}}